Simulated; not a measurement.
{"formula": "HfPdZn2", "space_group": "F-43m", "property": "Bader charges", "method": {"name": "r²SCAN, with Bader's analysis of the density", "program": "our DFT code", "known_error": "In our tests on over 100 crystals, our DFT code's and VASP's mean charges of an element differed by 0.01 e in the median, and by about 0.3 e at most, in perchlorates, where our DFT code's match a calculation with all the electrons."}, "notes": ["Sites are numbered by element in the order of the structure's list, and are given only where an element's atoms differ by 0.05 e or more.", "A Bader charge is not an oxidation state: in a salt it's usually smaller, and in an alloy it also counts how the atoms share the space.", "Our own script averages the atoms' charges, and gives any maximum of the density on a bond between two like atoms of a non-metal or metalloid to those atoms.", "Electrons between the atoms, as in an electride, count as an atom's unless the density has a maximum there.", "The values leave out spin–orbit coupling."], "values": {"mean_charges_e": {"Hf": 1.57, "Pd": -1.25, "Zn": -0.16}, "charges_of_unlike_sites_e": {"Zn1": 0.05, "Zn2": -0.37}, "mean_basin_volumes_Å3": {"Hf": 13.8, "Pd": 20.2, "Zn": 14.6}}, "structure": {"cell": {"a": 6.32}, "sites": [["Hf", "4a", 0, 0, 0], ["Pd", "4c", 0.25, 0.25, 0.25], ["Zn", "4b", 0.5, 0.5, 0.5], ["Zn", "4d", 0.75, 0.75, 0.75]], "relaxed_in": "r²SCAN", "starting_structure": "a calculated one from the Open Quantum Materials Database"}, "ground_state": {"method": "r²SCAN", "program": "our DFT code", "energy_above_hull_meV_per_atom": 42, "magnetic_order": "none"}, "run_times": {"this_property": ["Our DFT code, r²SCAN single point with Bader charges (4 atoms, 15×15×15 k-mesh): 18 s on 4 vCPUs (AMD EPYC)."]}}